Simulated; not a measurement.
{"material": "GeS on GaSe", "family": "stacked monolayers of unlike semiconductors", "design": {"first": "GaSe", "second": "GeS"}, "what": "The band offsets of one monolayer on another. The barrier for an electron is the second sheet's conduction edge less the first's, and for a hole the first's valence edge less the second's. Where a sheet's two faces are of different elements, the one named last faces the other sheet. A polar sheet's free structure may be given either way up. No sheet's stability was tested. Structures are Cartesian, in Å.", "method": "Each free sheet is relaxed in r²SCAN+rVV10 within its structure type, after a rough relaxation in PBEsol. Its band edges against the vacuum are HSE06's, with r²SCAN's shift by spin–orbit coupling. A slightly strained common cell, relaxed in r²SCAN+rVV10, adds the dipole that joining makes. It stands for a twisted or incommensurate stack, on which the spacing and binding depend. The sheets' mixing of states and screening of each other are left out, as are excitons, and an alloy is one ordered cell. All is in VASP, without spin polarisation.", "check_against_measurements": {"summary": "No barrier for electrons was scored against a measurement in this family. Five between dichalcogenides of Mo, W or Pt were missed by 0.07 eV on average (Baranowski 2017, Li 2021, Catanzaro 2023, Zhao 2024, Zhang 2025). The one that was found for another sheet, from MoS₂ into BN, is converted from two measurements for holes that disagree (Xing 2020, Huberich 2026), and the calculation is 1.3 eV under their mean. The barrier for holes failed its check, mostly through doubtful measurements that it missed by up to 2.8 eV, as from WSe₂ into SnS₂ (Zribi 2019). It was 0.4 to 0.5 eV too small into BN from three dichalcogenides (Ulstrup 2019, Sushko 2020, Magorrian 2022), and 0.4 too large from MoSe₂ into PbI₂ (Xiao 2020). From WS₂ into GaS it is 0.97 eV, against 0.58 for stoichiometric GaS and 0.92 for a sulphur-poor film (Lu 2021). The least change below is a guess from those misses. No binding energy was checked.", "properties": {"barrier for electrons": {"bar": "unchecked", "least_change_taken_as_resolved": "0.6 eV"}}, "failed": {"barrier for holes": "an error in a change of 1.12 eV, against a bar of 0.35 and 1.07 for predicting no change, mostly through three doubtful measurements among nine"}}, "caution": "Some of these results are doubtful; see the notes after them.", "first": {"name": "GaSe", "formula": "GaSe", "structure_type": "like GaSe, with pairs of bonded cations", "edges_against_the_facing_vacuum_eV": {"r2SCAN": {"valence": -6.069, "conduction": -3.491}, "HSE06": {"valence": -6.356, "conduction": -3.353}, "HSE06_with_spin_orbit_shift": {"valence": -6.333, "conduction": -3.35}}, "edges_in_this_cell's_zone": ["0.28 Å⁻¹ from Γ", "Γ"], "gap_eV": 2.983, "least_direct_gap_eV": 3.05, "vacuum_rise_from_far_to_facing_side_eV": 0.0, "before_relaxing": {"symbols": ["Se", "Ga", "Ga", "Se"], "cell": [[3.7268, 0.0, 0.0], [-1.8634, 3.227503, 0.0], [0.0, 0.0, 18.655148]], "positions": [[0.0, 2.151669, 7.0], [0.0, 0.0, 8.107574], [0.0, 0.0, 10.547574], [0.0, 2.151669, 11.655148]]}, "relaxed": {"symbols": ["Se", "Ga", "Ga", "Se"], "cell": [[3.751026, 0.0, 0.0], [-1.875513, 3.248484, 0.0], [0.0, 0.0, 18.760122]], "positions": [[-0.0, 2.165656, 7.0], [-0.0, 0.0, 8.164081], [-0.0, 0.0, 10.596041], [-0.0, 2.165656, 11.760122]]}}, "second": {"name": "GeS", "formula": "GeS", "structure_type": "puckered, like black phosphorus", "edges_against_the_facing_vacuum_eV": {"r2SCAN": {"valence": -5.31, "conduction": -3.317}, "HSE06": {"valence": -5.547, "conduction": -3.118}, "HSE06_with_spin_orbit_shift": {"valence": -5.545, "conduction": -3.165}}, "edges_in_this_cell's_zone": ["Γ", "0.68 Å⁻¹ from Γ"], "gap_eV": 2.38, "least_direct_gap_eV": 2.438, "vacuum_rise_from_far_to_facing_side_eV": 0.0, "before_relaxing": {"symbols": ["Ge", "S", "Ge", "S"], "cell": [[3.7125, 0.0, 0.0], [0.0, 4.095, 0.0], [0.0, 0.0, 16.385]], "positions": [[0.0, 0.1638, 9.385], [1.85625, 1.8837, 9.385], [1.85625, 2.2113, 7.0], [0.0, -0.1638, 7.0]]}, "relaxed": {"symbols": ["Ge", "S", "Ge", "S"], "cell": [[3.533215, 0.0, 0.0], [0.0, 4.599905, 0.0], [0.0, 0.0, 16.607049]], "positions": [[3.533215, 0.345989, 9.607049], [1.766607, 1.953964, 9.303468], [1.766607, 2.645942, 7.0], [-0.0, 4.253916, 7.303581]]}}, "alignment": "type II, with electrons in GaSe and holes in GeS, 2.10 eV apart", "barriers_from_first_into_second_eV": {"electron": 0.278, "hole": -0.881}, "stack": {"principal_strains": [[0.0082, -0.0078], [0.008, -0.008]], "spacing_A": 3.39, "rigid_binding_meV_per_A2": 15.32, "rise_of_second_sheet_by_the_dipole_eV": 0.093, "before_relaxing": {"symbols": ["Se", "Ga", "Ga", "Se", "Se", "Ga", "Ga", "Se", "Se", "Ga", "Ga", "Se", "Se", "Ga", "Ga", "Se", "Se", "Ga", "Ga", "Se", "Se", "Ga", "Ga", "Se", "Se", "Ga", "Ga", "Se", "Se", "Ga", "Ga", "Se", "Se", "Ga", "Ga", "Se", "Se", "Ga", "Ga", "Se", "Se", "Ga", "Ga", "Se", "Se", "Ga", "Ga", "Se", "Se", "Ga", "Ga", "Se", "Se", "Ga", "Ga", "Se", "Se", "Ga", "Ga", "Se", "Se", "Ga", "Ga", "Se", "Ge", "S", "Ge", "S", "Ge", "S", "Ge", "S", "Ge", "S", "Ge", "S", "Ge", "S", "Ge", "S", "Ge", "S", "Ge", "S", "Ge", "S", "Ge", "S", "Ge", "S", "Ge", "S", "Ge", "S", "Ge", "S", "Ge", "S", "Ge", "S", "Ge", "S", "Ge", "S", "Ge", "S", "Ge", "S", "Ge", "S", "Ge", "S"], "cell": [[9.889679, 0.0, 0.0], [-2.54603, 19.719631, 0.0], [0.0, 0.0, 25.066171]], "positions": [[6.421724, 4.519082, 7.0], [7.857834, 6.162385, 8.164081], [7.857834, 6.162385, 10.596041], [6.421724, 4.519082, 11.760122], [5.662895, 0.821651, 7.0], [7.099005, 2.464954, 8.164081], [7.099005, 2.464954, 10.596041], [5.662895, 0.821651, 11.760122], [5.148709, 14.378897, 7.0], [6.584819, 16.0222, 8.164081], [6.584819, 16.0222, 10.596041], [5.148709, 14.378897, 11.760122], [4.389879, 10.681467, 7.0], [5.82599, 12.324769, 8.164081], [5.82599, 12.324769, 10.596041], [4.389879, 10.681467, 11.760122], [3.63105, 6.984036, 7.0], [5.067161, 8.627338, 8.164081], [5.067161, 8.627338, 10.596041], [3.63105, 6.984036, 11.760122], [2.872221, 3.286605, 7.0], [4.308332, 4.929908, 8.164081], [4.308332, 4.929908, 10.596041], [2.872221, 3.286605, 11.760122], [-0.432638, 19.308805, 7.0], [3.549503, 1.232477, 8.164081], [3.549503, 1.232477, 10.596041], [-0.432638, 19.308805, 11.760122], [2.358035, 16.843851, 7.0], [3.794146, 18.487154, 8.164081], [3.794146, 18.487154, 10.596041], [2.358035, 16.843851, 11.760122], [1.599206, 13.146421, 7.0], [3.035317, 14.789723, 8.164081], [3.035317, 14.789723, 10.596041], [1.599206, 13.146421, 11.760122], [0.840377, 9.44899, 7.0], [2.276487, 11.092292, 8.164081], [2.276487, 11.092292, 10.596041], [0.840377, 9.44899, 11.760122], [0.081548, 5.751559, 7.0], [1.517658, 7.394862, 8.164081], [1.517658, 7.394862, 10.596041], [0.081548, 5.751559, 11.760122], [9.212397, 2.054128, 7.0], [0.758829, 3.697431, 8.164081], [0.758829, 3.697431, 10.596041], [9.212397, 2.054128, 11.760122], [5.907538, 18.076328, 7.0], [0.0, 0.0, 8.164081], [0.0, 0.0, 10.596041], [5.907538, 18.076328, 11.760122], [-1.191467, 15.611374, 7.0], [0.244643, 17.254677, 8.164081], [0.244643, 17.254677, 10.596041], [-1.191467, 15.611374, 11.760122], [7.939382, 11.913944, 7.0], [-0.514186, 13.557246, 8.164081], [-0.514186, 13.557246, 10.596041], [7.939382, 11.913944, 11.760122], [7.180553, 8.216513, 7.0], [-1.273015, 9.859815, 8.164081], [-1.273015, 9.859815, 10.596041], [7.180553, 8.216513, 11.760122], [1.1988, 14.83612, 15.459122], [3.325399, 15.904978, 15.762703], [3.977206, 15.657771, 18.066171], [6.103803, 16.726629, 17.76259], [5.531669, 13.192817, 15.459122], [7.658268, 14.261676, 15.762703], [8.310075, 14.014469, 18.066171], [0.546993, 15.083327, 17.76259], [-0.025141, 11.549514, 15.459122], [2.101458, 12.618373, 15.762703], [2.753265, 12.371166, 18.066171], [4.879862, 13.440024, 17.76259], [4.307728, 9.906212, 15.459122], [6.434326, 10.975071, 15.762703], [7.086133, 10.727863, 18.066171], [-0.676948, 11.796722, 17.76259], [8.640596, 8.262909, 15.459122], [0.877516, 9.331768, 15.762703], [1.529323, 9.084561, 18.066171], [3.655921, 10.153419, 17.76259], [3.083786, 6.619607, 15.459122], [5.210385, 7.688465, 15.762703], [5.862192, 7.441258, 18.066171], [7.988789, 8.510116, 17.76259], [7.416655, 4.976304, 15.459122], [-0.346425, 6.045163, 15.762703], [0.305382, 5.797956, 18.066171], [2.431979, 6.866814, 17.76259], [1.859845, 3.333002, 15.459122], [3.986444, 4.40186, 15.762703], [4.63825, 4.154653, 18.066171], [6.764848, 5.223511, 17.76259], [6.192713, 1.689699, 15.459122], [8.319312, 2.758558, 15.762703], [8.971119, 2.511351, 18.066171], [1.208038, 3.580209, 17.76259], [-1.910127, 19.766027, 15.459122], [2.762502, 1.115255, 15.762703], [3.414309, 0.868048, 18.066171], [5.540907, 1.936906, 17.76259], [2.422742, 18.122725, 15.459122], [4.54934, 19.191583, 15.762703], [5.201147, 18.944376, 18.066171], [9.873775, 0.293604, 17.76259], [6.75561, 16.479422, 15.459122], [-1.00747, 17.548281, 15.762703], [-0.355663, 17.301074, 18.066171], [1.770935, 18.369932, 17.76259]]}, "relaxed": {"symbols": ["Se", "Ga", "Ga", "Se", "Se", "Ga", "Ga", "Se", "Se", "Ga", "Ga", "Se", "Se", "Ga", "Ga", "Se", "Se", "Ga", "Ga", "Se", "Se", "Ga", "Ga", "Se", "Se", "Ga", "Ga", "Se", "Se", "Ga", "Ga", "Se", "Se", "Ga", "Ga", "Se", "Se", "Ga", "Ga", "Se", "Se", "Ga", "Ga", "Se", "Se", "Ga", "Ga", "Se", "Se", "Ga", "Ga", "Se", "Se", "Ga", "Ga", "Se", "Se", "Ga", "Ga", "Se", "Se", "Ga", "Ga", "Se", "Ge", "S", "Ge", "S", "Ge", "S", "Ge", "S", "Ge", "S", "Ge", "S", "Ge", "S", "Ge", "S", "Ge", "S", "Ge", "S", "Ge", "S", "Ge", "S", "Ge", "S", "Ge", "S", "Ge", "S", "Ge", "S", "Ge", "S", "Ge", "S", "Ge", "S", "Ge", "S", "Ge", "S", "Ge", "S", "Ge", "S", "Ge", "S"], "cell": [[9.889679, 0.0, 0.0], [-2.54603, 19.719631, 0.0], [0.0, 0.0, 24.785562]], "positions": [[6.426878, 4.520473, 7.0035], [7.847373, 6.15629, 8.173194], [7.849916, 6.15656, 10.608158], [6.421374, 4.513596, 11.76686], [5.667385, 0.824014, 7.014884], [7.10023, 2.463799, 8.170071], [7.10405, 2.461142, 10.60444], [5.667832, 0.813216, 11.754364], [5.154015, 14.38671, 7.0], [6.577793, 16.020899, 8.171745], [6.583528, 16.031017, 10.607324], [5.155962, 14.39417, 11.768273], [4.394106, 10.691496, 7.009351], [5.827555, 12.330765, 8.166852], [5.833929, 12.337309, 10.599297], [4.40159, 10.696412, 11.747453], [3.634522, 6.987243, 7.001312], [5.058633, 8.626558, 8.163234], [5.066253, 8.627431, 10.593265], [3.645558, 6.989945, 11.759026], [2.875883, 3.289259, 7.012295], [4.306754, 4.930796, 8.165323], [4.30913, 4.927796, 10.596743], [2.883202, 3.289155, 11.762287], [-0.428632, 19.309626, 7.00356], [3.538978, 1.224225, 8.170888], [3.536271, 1.21814, 10.605406], [-0.42837, 19.310506, 11.786768], [2.360176, 16.84465, 7.00345], [3.786882, 18.475883, 8.168365], [3.791927, 18.472101, 10.600328], [2.364104, 16.839696, 11.771439], [1.6006, 13.15066, 7.014334], [3.035376, 14.789298, 8.168385], [3.035652, 14.789524, 10.602089], [1.602305, 13.152167, 11.765898], [0.843623, 9.45118, 7.00717], [2.267897, 11.087559, 8.170598], [2.262681, 11.088652, 10.604511], [0.84298, 9.453101, 11.778191], [0.087024, 5.7554, 7.017291], [1.518031, 7.396099, 8.172647], [1.513924, 7.395273, 10.609121], [0.087131, 5.754105, 11.7739], [9.218926, 2.05616, 7.003041], [0.749415, 3.68981, 8.174834], [0.745143, 3.687162, 10.611052], [9.217973, 2.054264, 11.788303], [5.91445, 18.083276, 7.008835], [9.889668, 0.001077, 8.173126], [9.88885, 0.003368, 10.610395], [5.913493, 18.087512, 11.774929], [-1.184712, 15.616383, 7.012874], [0.243586, 17.255724, 8.174373], [0.239697, 17.253908, 10.613547], [-1.188852, 15.618895, 11.784269], [7.94647, 11.916609, 7.001739], [-0.527022, 13.553012, 8.176479], [-0.532196, 13.554536, 10.614571], [7.937595, 11.919093, 11.788635], [7.188067, 8.22069, 7.010953], [8.61422, 9.862359, 8.173862], [8.611521, 9.86386, 10.611654], [7.177627, 8.220058, 11.768157], [1.202079, 14.828036, 15.135714], [3.32805, 15.910878, 15.433845], [3.979022, 15.654295, 17.755862], [6.101344, 16.732168, 17.449876], [5.520733, 13.172207, 15.167213], [7.655121, 14.253, 15.440634], [-1.576318, 14.006893, 17.755976], [0.545238, 15.088158, 17.448747], [-0.010432, 11.538011, 15.147952], [2.112886, 12.618975, 15.451557], [2.753605, 12.366491, 17.772228], [4.878657, 13.44553, 17.47579], [4.283976, 9.890679, 15.187989], [6.429626, 10.960035, 15.44445], [7.086552, 10.720396, 17.758724], [-0.680094, 11.799524, 17.453295], [8.659328, 8.2602, 15.176835], [0.896582, 9.333701, 15.47485], [1.53225, 9.078609, 17.785562], [3.657931, 10.157675, 17.501174], [3.060025, 6.613558, 15.184748], [5.206598, 7.680233, 15.441727], [5.858362, 7.435056, 17.761387], [7.983744, 8.511793, 17.474882], [7.42148, 4.985794, 15.187263], [-0.332247, 6.051642, 15.475698], [0.311275, 5.791358, 17.782531], [2.43562, 6.87051, 17.500951], [1.847745, 3.331557, 15.154239], [3.98502, 4.40469, 15.43692], [4.63249, 4.149249, 17.761872], [6.759163, 5.223943, 17.491736], [6.183979, 1.702297, 15.177072], [8.322584, 2.770801, 15.453821], [8.978552, 2.506183, 17.765483], [1.210607, 3.585119, 17.472956], [0.635933, 0.042482, 15.132483], [2.764355, 1.12336, 15.435036], [3.4112, 0.862695, 17.760348], [5.536938, 1.939014, 17.48771], [2.415119, 18.12597, 15.149678], [4.547775, 19.203896, 15.433908], [5.206384, 18.940555, 17.750117], [-0.015867, 0.298523, 17.449171], [6.75644, 16.465709, 15.137762], [-1.007844, 17.551091, 15.436871], [-0.354364, 17.294616, 17.757357], [1.767697, 18.374477, 17.464214]]}}, "notes_on_the_results": {"warnings": ["One barrier is too near zero for this method to settle the type of alignment."]}, "run_times": ["r²SCAN+rVV10 relaxation of a free sheet in VASP, on 9×9 k-points (4 atoms): 320 s on 16 vCPUs (AMD EPYC).", "r²SCAN and HSE06 bands of a free sheet in VASP, on 12×12 k-points (4 atoms): 232 s on 16 vCPUs (AMD EPYC).", "r²SCAN bands of a free sheet with spin–orbit coupling in VASP, on 24×24 k-points (4 atoms): 278 s on 16 vCPUs (AMD EPYC).", "r²SCAN+rVV10 relaxation of a free sheet in VASP, on 9×8 k-points (4 atoms): 2,018 s on 16 vCPUs (AMD EPYC).", "r²SCAN and HSE06 bands of a free sheet in VASP, on 14×10 k-points (4 atoms): 404 s on 16 vCPUs (AMD EPYC).", "r²SCAN bands of a free sheet with spin–orbit coupling in VASP, on 42×30 k-points (4 atoms): 2,866 s on 16 vCPUs (AMD EPYC).", "r²SCAN+rVV10 search for the stack's spacing in VASP, on 3×2 k-points (112 atoms): 9,560 s on 60 vCPUs (Intel Xeon).", "r²SCAN+rVV10 relaxation of the stack in VASP, on 3×2 k-points, 2 runs (112 atoms): 2,582 to 7,131 s each on 60 vCPUs (Intel Xeon).", "r²SCAN+rVV10 energy and dipole of the stack in VASP, on 3×2 k-points (112 atoms): 1,778 s on 60 vCPUs (Intel Xeon).", "r²SCAN+rVV10 energy and dipole of the stack's lower sheet in VASP, on 3×2 k-points (64 atoms): 984 s on 60 vCPUs (Intel Xeon).", "r²SCAN+rVV10 energy and dipole of the stack's upper sheet in VASP, on 3×2 k-points (48 atoms): 1,267 s on 60 vCPUs (Intel Xeon)."]}